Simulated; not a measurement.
{"material": "amorphous Nb₅₇Pb₂₂Ba₂₁ oxide", "family": "optical oxide films and glasses", "design": {"base": "Nb", "second": "Pb", "second_percent": 22, "third": "Ba", "third_percent": 21, "fourth": null, "fourth_percent": 0}, "nominal_atomic_percent": {"Ba": 7.36, "Nb": 19.96, "O": 64.97, "Pb": 7.71}, "method": "One cell of this glass, which learned potentials quenched from the melt and DFT then relaxed. One cell's values scatter about the glass's. Springs kept the hot anions from pairing. So fast a quench leaves more disorder than a real glass has, and the composition may really crystallise or unmix. VASP then calculated the cells in r²SCAN+rVV10 at one k-point, without spin. A cell counts as relaxed if no force is over 0.15 eV/Å. A learned potential proposes how the ions follow a strain or a field, and directions in which it slides are pinned. That can leave one cell's modulus a fifth too high. The moduli are Voigt's averages, an upper bound. Neighbours are counted within 1.32 times the cation's usual distance to its three nearest anions, and their means are over the cations. The mean bond length averages each kind of bond's median. The formation energy is from the elements' crystals and molecules, whose runs had their own cutoff and k-meshes, with no correction. The electrons' responses are plain r²SCAN's. The spectrum is of independent electrons on a finer mesh, with the empty bands raised by HSE06's shift. Tauc's line is fitted where α is 30,000 to 200,000 per cm, and no gap is given where it ends well below the cells' lowest transitions. The index is at 633 nm, from ε∞ in a finite field, with that spectrum's dispersion.", "check_against_measurements": {"summary": "Against measurements on dense films and bulk glasses of oxides and oxynitrides, this method's mean error, and its root-mean-square error in a change, were: density 1% low and 5% (45 cases); Young's modulus 18% low and 21% (29 cases); index 1% high and 3% (34 cases); dielectric constant κ 3% low and 37% (76 cases); Tauc gap 13% low and 23% (31 cases, and 1 with no value). Over amorphous materials of all sorts, they were 1% high and 2% for 50 bond lengths, and 1% high and 13% for 53 coordination numbers. No formation energy or thermal conductivity was compared.", "properties": {"density": {"bar": "met", "least_change_taken_as_resolved": "12%"}, "Young's modulus": {"bar": "missed, with an error in a change of 21% (23% among films), against a bar of 11% and 64% for predicting no change", "least_change_taken_as_resolved": "26%"}, "refractive index": {"bar": "missed, with an error in a change of 4.1% among films, against a bar of 3.5% and 19% for predicting no change", "least_change_taken_as_resolved": "7%"}, "dielectric constant κ": {"bar": "missed, with an error in a change of 37% (45% among films), against a bar of 15% and 90% for predicting no change", "least_change_taken_as_resolved": "57%"}, "Tauc gap": {"bar": "missed, with an error in a change of 23%, against a bar of 9% and 39% for predicting no change", "least_change_taken_as_resolved": "26%"}, "mean bond length": {"bar": "missed, with an error in a change of 2.7% among films, against a bar of 2% and 22% for predicting no change", "least_change_taken_as_resolved": "4%"}, "mean coordination number": {"bar": "missed, with an error in a change of 13% (15% among films), against a bar of 10% and 69% for predicting no change", "least_change_taken_as_resolved": "17%"}}}, "atoms_in_the_cell": {"Ba": 8, "Nb": 20, "O": 66, "Pb": 8}, "density_g_per_cm3": 5.704, "youngs_modulus_gpa": 44.272, "mean_coordination": 6.111, "mean_bond_length_angstrom": 2.32, "formation_energy_ev_per_atom": -2.778, "bulk_modulus_gpa": 39.07, "shear_modulus_gpa": 16.883, "failures": [], "structure_from_the_learned_potential": {"cubic_cell_side_angstrom": 11.855, "positions_angstrom": {"Ba": [[3.393, 4.251, 8.973], [6.213, 0.368, 5.173], [9.119, 8.804, 8.761], [0.171, 5.005, 6.48], [4.854, 6.398, 2.152], [1.259, 8.175, 3.558], [9.369, 5.95, 1.1], [9.117, 0.34, 0.152]], "Nb": [[3.883, 6.891, 5.815], [1.999, 11.703, 6.225], [9.828, 10.352, 5.383], [2.837, 2.879, 4.791], [6.527, 5.91, 10.35], [0.124, 6.633, 9.887], [8.794, 7.056, 5.175], [7.583, 3.91, 3.849], [4.354, 10.604, 2.011], [9.34, 9.396, 2.518], [5.143, 8.1, 8.521], [6.054, 2.298, 10.451], [6.629, 5.243, 6.641], [0.052, 3.154, 11.616], [2.498, 1.422, 11.573], [11.354, 9.135, 0.114], [1.705, 4.394, 2.188], [10.51, 1.233, 6.544], [2.748, 9.091, 11.315], [8.009, 0.856, 8.49]], "O": [[10.484, 6.502, 5.06], [4.082, 7.644, 4.22], [1.609, 6.058, 8.952], [0.969, 8.387, 10.514], [1.952, 1.163, 4.709], [1.273, 2.574, 10.22], [2.084, 11.719, 10.718], [1.785, 10.954, 8.057], [8.313, 6.181, 6.915], [3.813, 11.814, 6.504], [2.236, 3.502, 0.58], [8.653, 7.765, 3.301], [3.598, 9.005, 9.619], [5.881, 9.782, 8.422], [4.043, 10.418, 0.093], [10.898, 6.766, 8.441], [6.551, 6.774, 0.157], [0.964, 3.703, 3.932], [5.45, 9.104, 1.98], [11.594, 4.998, 10.782], [10.687, 10.365, 10.763], [0.474, 1.084, 6.958], [2.028, 6.657, 5.771], [3.604, 8.311, 7.182], [4.721, 6.477, 9.626], [6.95, 7.532, 9.368], [8.546, 10.562, 3.843], [4.725, 5.164, 5.899], [5.457, 0.01, 2.757], [1.854, 6.158, 2.043], [7.142, 3.614, 5.818], [1.553, 10.092, 5.508], [5.724, 4.085, 10.919], [8.378, 0.434, 6.661], [10.758, 8.132, 1.723], [4.541, 2.247, 4.613], [5.727, 7.181, 6.914], [10.453, 0.32, 4.859], [2.882, 10.247, 3.013], [10.881, 9.416, 4.254], [10.662, 10.606, 1.587], [8.281, 11.325, 9.57], [7.374, 2.103, 3.487], [2.517, 3.491, 6.467], [4.069, 1.927, 10.514], [0.516, 1.43, 0.572], [8.752, 8.81, 6.037], [10.447, 2.9, 5.8], [3.095, 0.759, 1.356], [8.276, 9.596, 1.021], [8.305, 5.296, 10.556], [6.079, 1.2, 8.687], [3.409, 7.707, 0.276], [11.667, 4.053, 1.509], [6.404, 4.731, 8.395], [3.331, 4.046, 3.179], [7.893, 2.457, 9.734], [6.535, 1.338, 0.02], [7.296, 5.896, 4.646], [9.322, 4.288, 3.301], [9.879, 1.579, 8.368], [10.548, 10.733, 7.086], [10.522, 7.625, 11.057], [10.204, 2.689, 11.17], [6.535, 4.47, 2.46], [1.256, 9.688, 0.791]], "Pb": [[0.975, 11.625, 2.369], [1.43, 8.708, 7.491], [5.261, 2.279, 2.217], [10.818, 2.619, 3.411], [0.18, 0.103, 9.369], [4.187, 11.368, 8.85], [6.388, 9.082, 11.765], [9.499, 4.033, 9.241]]}}, "structure_relaxed_by_dft": {"cubic_cell_side_angstrom": 11.819, "positions_angstrom": {"Ba": [[3.367, 4.238, 8.965], [6.193, 0.336, 5.147], [9.098, 8.784, 8.759], [0.178, 5.005, 6.479], [4.827, 6.379, 2.124], [1.248, 8.146, 3.56], [9.314, 5.932, 1.113], [9.077, 0.354, 0.185]], "Nb": [[3.879, 6.867, 5.776], [1.992, 11.682, 6.199], [9.79, 10.328, 5.403], [2.83, 2.89, 4.778], [6.511, 5.896, 10.311], [0.112, 6.621, 9.852], [8.771, 7.033, 5.18], [7.571, 3.904, 3.835], [4.324, 10.594, 1.994], [9.311, 9.37, 2.543], [5.119, 8.083, 8.472], [6.03, 2.296, 10.421], [6.607, 5.2, 6.617], [0.039, 3.149, 11.574], [2.478, 1.397, 11.539], [11.322, 9.115, 0.14], [1.71, 4.386, 2.167], [10.484, 1.254, 6.517], [2.739, 9.064, 11.26], [7.972, 0.822, 8.463]], "O": [[10.474, 6.51, 5.055], [4.076, 7.63, 4.183], [1.599, 6.053, 8.909], [0.956, 8.368, 10.478], [1.942, 1.17, 4.679], [1.274, 2.547, 10.185], [2.067, 11.647, 10.702], [1.78, 10.95, 8.036], [8.304, 6.144, 6.902], [3.807, 11.796, 6.488], [2.256, 3.489, 0.574], [8.61, 7.738, 3.303], [3.566, 8.971, 9.542], [5.878, 9.758, 8.379], [4.044, 10.388, 0.065], [10.856, 6.756, 8.403], [6.548, 6.757, 0.158], [0.971, 3.687, 3.919], [5.412, 9.082, 1.972], [11.559, 4.964, 10.727], [10.646, 10.339, 10.745], [0.479, 1.109, 6.938], [2.027, 6.621, 5.734], [3.603, 8.307, 7.117], [4.702, 6.459, 9.579], [6.933, 7.504, 9.326], [8.502, 10.533, 3.853], [4.716, 5.127, 5.865], [5.454, 0.023, 2.726], [1.857, 6.153, 2.01], [7.137, 3.573, 5.808], [1.539, 10.074, 5.482], [5.68, 4.078, 10.893], [8.366, 0.358, 6.643], [10.738, 8.1, 1.747], [4.529, 2.24, 4.588], [5.715, 7.145, 6.872], [10.428, 0.324, 4.849], [2.875, 10.217, 3.026], [10.83, 9.392, 4.252], [10.639, 10.567, 1.598], [8.24, 11.279, 9.577], [7.351, 2.098, 3.464], [2.503, 3.475, 6.466], [4.051, 1.889, 10.476], [0.52, 1.424, 0.589], [8.707, 8.784, 6.037], [10.407, 2.923, 5.776], [3.09, 0.733, 1.367], [8.265, 9.574, 1.022], [8.278, 5.26, 10.528], [6.058, 1.185, 8.649], [3.424, 7.666, 0.224], [11.628, 4.045, 1.502], [6.397, 4.7, 8.384], [3.329, 4.057, 3.168], [7.862, 2.434, 9.708], [6.506, 1.341, 0.035], [7.26, 5.873, 4.643], [9.314, 4.288, 3.306], [9.831, 1.574, 8.332], [10.553, 10.668, 7.09], [10.487, 7.592, 11.039], [10.162, 2.664, 11.138], [6.552, 4.478, 2.428], [1.274, 9.631, 0.802]], "Pb": [[0.98, 11.61, 2.412], [1.427, 8.709, 7.49], [5.241, 2.292, 2.201], [10.796, 2.599, 3.404], [0.149, 0.125, 9.346], [4.166, 11.343, 8.82], [6.373, 9.07, 11.727], [9.443, 4.028, 9.163]]}}, "run_times": ["melt and quench on the learned potential PET-MAD-S 1.6 (with VASP's single points, to correct its pressure), 6 runs (98 to 102 atoms): 6,054 to 7,083 s each on 4 vCPUs (AMD EPYC).", "r²SCAN+rVV10 relaxation in VASP, 6 runs (98 to 102 atoms): 384 to 2,083 s each on 16 vCPUs (AMD EPYC, Intel Xeon).", "r²SCAN response to a field in VASP, with no result: 5,437 s on 16 vCPUs (Intel Xeon).", "r²SCAN+rVV10 elastic constants in VASP, 6 runs (98 to 102 atoms): 914 to 2,015 s each on 16 vCPUs (AMD EPYC, Intel Xeon).", "HSE06 levels in VASP, 4 runs (100 atoms): 388 to 491 s each on 16 vCPUs (AMD EPYC, Intel Xeon).", "r²SCAN optical spectrum in VASP, 4 runs (100 atoms): 872 to 1,733 s each on 16 vCPUs (AMD EPYC).", "r²SCAN response to a field in VASP, 3 runs (100 atoms): 2,073 to 5,742 s each on 16 vCPUs (AMD EPYC, Intel Xeon).", "r²SCAN response to a field in VASP (again, by damped steps, as the Born charges had missed their sum rule), 2 runs (100 atoms): 5,261 to 6,802 s each on 16 vCPUs (AMD EPYC, Intel Xeon).", "r²SCAN+rVV10 force constants in VASP, 2 runs (100 atoms): 723 to 1,101 s each on 16 vCPUs (AMD EPYC, Intel Xeon).", "r²SCAN response to a field in VASP (again, by damped steps, as the Born charges had missed their sum rule), with no result: 4,936 s on 16 vCPUs (Intel Xeon)."]}